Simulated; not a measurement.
{"formula": "BaCu3InS4", "space_group": "Ama2", "property": "infrared spectrum", "method": {"name": "r²SCAN, from the harmonic vibrations at Γ and the Born charges", "program": "dft", "known_error": "In our tests of r²SCAN on 200 measured infrared and Raman lines of 41 crystals, half of the frequencies were within 1.6% and nine in ten within 7%, soft ones worst, but no intensity was compared with a measurement."}, "notes": ["By symmetry, the optical modes are 11A2, seen in Raman spectra alone; and 14A1 + 11B1 + 15B2, seen in both Raman and infrared spectra.", "Only a few kinds of bond are examined in naming a mode's motion, so it may also stretch others.", "The lines are at their harmonic, transverse frequencies. Stability away from Γ wasn't calculated. Intensities are areas, averaged over directions and for a mole of the formula as it's written. A relative one has the largest as 100, and is null where symmetry forbids the line. Brackets give the direction of the field that is absorbed. Only the main shares of the kinetic energy are given.", "The remaining notes are on the crystal's structure and ground state.", "r²SCAN puts Cu's and Ag's filled d levels too high, so such a compound's gap is typically 0.6 to 1.1 eV too narrow, and can close."], "caution": "Some of these results are doubtful; see the notes after them.", "structure": {"cell": {"a": 10.557, "b": 10.763, "c": 6.684}, "sites": [["Ba", "4a", 0, 0, 0], ["Cu", "4b", 0.25, 0.1126, 0.2976], ["Cu", "8c", 0.1234, 0.2136, 0.5879], ["In", "4b", 0.25, 0.3653, 0.0888], ["S", "4b", 0.25, 0.0754, 0.7508], ["S", "4b", 0.25, 0.4056, 0.7296], ["S", "8c", 0.0738, 0.248, 0.2547]], "relaxed_in": "r²SCAN", "starting_structure": "a calculated one from the Open Quantum Materials Database"}, "values": {"infrared_active_lines": 40, "strongest_line_cm-1": 209, "its_intensity_km_per_mol": 419, "total_intensity_km_per_mol": 2015, "highest_polar_longitudinal_frequency_cm-1": 344, "lines": [{"frequency_cm-1": 14, "symmetry": "B1 (∥ a)", "relative_intensity": 0, "raman_active": true, "kinetic_energy": "Cu 89%"}, {"frequency_cm-1": 21, "symmetry": "A2", "relative_intensity": null, "raman_active": true, "kinetic_energy": "Cu 93%"}, {"frequency_cm-1": 44, "symmetry": "A1 (∥ c)", "relative_intensity": 1, "raman_active": true, "kinetic_energy": "Cu 41%, In 31%, S 15%"}, {"frequency_cm-1": 52, "symmetry": "B2 (∥ b)", "relative_intensity": 0, "raman_active": true, "kinetic_energy": "Cu 71%, In 17%"}, {"frequency_cm-1": 64, "symmetry": "A1 (∥ c)", "relative_intensity": 0, "raman_active": true, "kinetic_energy": "Cu 71%, In 15%"}, {"frequency_cm-1": 66, "symmetry": "A2", "relative_intensity": null, "raman_active": true, "kinetic_energy": "Ba 86%"}, {"frequency_cm-1": 69, "symmetry": "B2 (∥ b)", "relative_intensity": 0, "raman_active": true, "kinetic_energy": "In 43%, Cu 22%, S 22%"}, {"frequency_cm-1": 70, "symmetry": "B1 (∥ a)", "relative_intensity": 2, "raman_active": true, "kinetic_energy": "Cu 71%"}, {"frequency_cm-1": 70, "symmetry": "A2", "relative_intensity": null, "raman_active": true, "kinetic_energy": "Cu 70%, In 20%"}, {"frequency_cm-1": 78, "symmetry": "B2 (∥ b)", "relative_intensity": 4, "raman_active": true, "kinetic_energy": "Cu 66%"}, {"frequency_cm-1": 84, "symmetry": "B1 (∥ a)", "relative_intensity": 2, "raman_active": true, "kinetic_energy": "Ba 75%"}, {"frequency_cm-1": 85, "symmetry": "A2", "relative_intensity": null, "raman_active": true, "kinetic_energy": "Cu 43%, In 41%"}, {"frequency_cm-1": 85, "symmetry": "A1 (∥ c)", "relative_intensity": 4, "raman_active": true, "kinetic_energy": "Cu 64%, In 22%"}, {"frequency_cm-1": 85, "symmetry": "B1 (∥ a)", "relative_intensity": 0, "raman_active": true, "kinetic_energy": "In 34%, Ba 33%, Cu 23%"}, {"frequency_cm-1": 94, "symmetry": "A1 (∥ c)", "relative_intensity": 6, "raman_active": true, "kinetic_energy": "Ba 35%, In 29%, Cu 27%"}, {"frequency_cm-1": 97, "symmetry": "B2 (∥ b)", "relative_intensity": 0, "raman_active": true, "kinetic_energy": "Cu 63%, In 20%"}, {"frequency_cm-1": 98, "symmetry": "A2", "relative_intensity": null, "raman_active": true, "kinetic_energy": "Cu 83%"}, {"frequency_cm-1": 100, "symmetry": "A1 (∥ c)", "relative_intensity": 6, "raman_active": true, "kinetic_energy": "Cu 72%"}, {"frequency_cm-1": 104, "symmetry": "B2 (∥ b)", "relative_intensity": 10, "raman_active": true, "kinetic_energy": "Cu 39%, Ba 38%"}, {"frequency_cm-1": 109, "symmetry": "B2 (∥ b)", "relative_intensity": 1, "raman_active": true, "kinetic_energy": "Ba 73%, Cu 22%"}, {"frequency_cm-1": 114, "symmetry": "B1 (∥ a)", "relative_intensity": 6, "raman_active": true, "kinetic_energy": "Cu 57%, Ba 28%"}, {"frequency_cm-1": 116, "symmetry": "A2", "relative_intensity": null, "raman_active": true, "kinetic_energy": "Cu 68%, S 24%"}, {"frequency_cm-1": 116, "symmetry": "A1 (∥ c)", "relative_intensity": 3, "raman_active": true, "kinetic_energy": "Cu 68%, S 18%"}, {"frequency_cm-1": 124, "symmetry": "B2 (∥ b)", "relative_intensity": 0, "raman_active": true, "kinetic_energy": "Cu 47%, Ba 21%, In 17%"}, {"frequency_cm-1": 130, "symmetry": "B1 (∥ a)", "relative_intensity": 6, "raman_active": true, "kinetic_energy": "Cu 85%"}, {"frequency_cm-1": 136, "symmetry": "A1 (∥ c)", "relative_intensity": 5, "raman_active": true, "kinetic_energy": "Cu 55%, In 25%, S 20%"}, {"frequency_cm-1": 143, "symmetry": "B2 (∥ b)", "relative_intensity": 10, "raman_active": true, "kinetic_energy": "Cu 73%, In 16%"}, {"frequency_cm-1": 176, "symmetry": "A2", "relative_intensity": null, "raman_active": true, "kinetic_energy": "S 95%"}, {"frequency_cm-1": 177, "symmetry": "B1 (∥ a)", "relative_intensity": 60, "raman_active": true, "kinetic_energy": "S 85%"}, {"frequency_cm-1": 201, "symmetry": "A2", "relative_intensity": null, "raman_active": true, "kinetic_energy": "S 89%", "motion": "stretches Cu–S"}, {"frequency_cm-1": 202, "symmetry": "B1 (∥ a)", "relative_intensity": 10, "raman_active": true, "kinetic_energy": "S 91%", "motion": "stretches Cu–S"}, {"frequency_cm-1": 204, "symmetry": "A1 (∥ c)", "relative_intensity": 12, "raman_active": true, "kinetic_energy": "S 86%"}, {"frequency_cm-1": 209, "symmetry": "B2 (∥ b)", "relative_intensity": 100, "raman_active": true, "kinetic_energy": "S 75%, Cu 18%", "motion": "stretches Cu–S"}, {"frequency_cm-1": 228, "symmetry": "A2", "relative_intensity": null, "raman_active": true, "kinetic_energy": "S 93%", "motion": "stretches Cu–S"}, {"frequency_cm-1": 236, "symmetry": "A1 (∥ c)", "relative_intensity": 46, "raman_active": true, "kinetic_energy": "S 72%", "motion": "stretches Cu–S"}, {"frequency_cm-1": 238, "symmetry": "B2 (∥ b)", "relative_intensity": 11, "raman_active": true, "kinetic_energy": "S 72%, Cu 15%"}, {"frequency_cm-1": 240, "symmetry": "B1 (∥ a)", "relative_intensity": 33, "raman_active": true, "kinetic_energy": "S 79%, Cu 17%", "motion": "stretches Cu–S"}, {"frequency_cm-1": 259, "symmetry": "A1 (∥ c)", "relative_intensity": 20, "raman_active": true, "kinetic_energy": "S 76%, Cu 17%", "motion": "stretches Cu–S"}, {"frequency_cm-1": 259, "symmetry": "A2", "relative_intensity": null, "raman_active": true, "kinetic_energy": "S 80%, Cu 18%", "motion": "stretches Cu–S"}, {"frequency_cm-1": 261, "symmetry": "B2 (∥ b)", "relative_intensity": 11, "raman_active": true, "kinetic_energy": "S 89%", "motion": "stretches Cu–S"}, {"frequency_cm-1": 263, "symmetry": "A1 (∥ c)", "relative_intensity": 2, "raman_active": true, "kinetic_energy": "S 86%", "motion": "stretches Cu–S"}, {"frequency_cm-1": 274, "symmetry": "B1 (∥ a)", "relative_intensity": 26, "raman_active": true, "kinetic_energy": "S 93%", "motion": "stretches Cu–S"}, {"frequency_cm-1": 293, "symmetry": "B2 (∥ b)", "relative_intensity": 6, "raman_active": true, "kinetic_energy": "S 89%", "motion": "stretches Cu–S"}, {"frequency_cm-1": 295, "symmetry": "B1 (∥ a)", "relative_intensity": 10, "raman_active": true, "kinetic_energy": "S 89%", "motion": "stretches Cu–S"}, {"frequency_cm-1": 300, "symmetry": "A2", "relative_intensity": null, "raman_active": true, "kinetic_energy": "S 87%", "motion": "stretches Cu–S"}, {"frequency_cm-1": 301, "symmetry": "B2 (∥ b)", "relative_intensity": 0, "raman_active": true, "kinetic_energy": "S 97%"}, {"frequency_cm-1": 304, "symmetry": "A1 (∥ c)", "relative_intensity": 13, "raman_active": true, "kinetic_energy": "S 95%", "motion": "stretches Cu–S"}, {"frequency_cm-1": 319, "symmetry": "A1 (∥ c)", "relative_intensity": 17, "raman_active": true, "kinetic_energy": "S 84%", "motion": "stretches Cu–S"}, {"frequency_cm-1": 326, "symmetry": "B2 (∥ b)", "relative_intensity": 7, "raman_active": true, "kinetic_energy": "S 86%", "motion": "stretches Cu–S"}, {"frequency_cm-1": 329, "symmetry": "B2 (∥ b)", "relative_intensity": 16, "raman_active": true, "kinetic_energy": "S 81%, In 16%", "motion": "stretches Cu–S"}, {"frequency_cm-1": 337, "symmetry": "A1 (∥ c)", "relative_intensity": 15, "raman_active": true, "kinetic_energy": "S 86%"}]}, "ground_state": {"method": "r²SCAN", "program": "dft", "energy_above_hull_meV_per_atom": 12, "magnetic_order": "none"}, "notes_on_the_results": {"notes": ["The Born charges, as means over directions and each element's atoms, are 2.83 for Ba, 0.82 for Cu, 2.82 for In and −2.03 for S. A line's dipole needn't follow from the mean Born charges, since their principal values run from 2.21 to 3.42 for In and from −2.44 to −1.63 for S.", "The lowest vibration at Γ, at 14 cm⁻¹, is too near zero to tell whether the crystal would distort.", "The stiffness against its softest strain is too small, or too uncertain, to tell whether the structure is mechanically stable."]}, "run_times": {"this_property": ["r²SCAN DFPT Γ-point phonons, permittivity and Born charges with their ground state (18 atoms, 75 k-points, further k-points of its own for the field's response): 4.4 min on 16 vCPUs (AMD EPYC).", "r²SCAN DFPT Γ-point phonons with their ground state (18 atoms, 256 k-points): 5.2 min on 16 vCPUs (AMD EPYC).", "Together these used 2.6 vCPU-hours."]}}